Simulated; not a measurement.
{"material": "amorphous SiTe", "nominal_atomic_percent": {"Si": 50.0, "Te": 50.0}, "how_its_cells_were_made": "A learned potential (a NEP) cooled 6 melts of about 100 atoms (starting temperature 1200 K) at 0.7 K/ps, under 0.3 GPa, and another, PET-MAD, annealed them. VASP, in r²SCAN+rVV10 without spin, then relaxed each glass's atoms and volume at 0 K. The melts were cooled under a load, which was chosen to bring six trial glasses near their measured densities. So fast a quench leaves more disorder than a real glass has, and the composition may really crystallise or unmix.", "cell": "Number 1 of 6. One cell's values scatter about the glass's.", "atoms_in_the_cell": {"Si": 50, "Te": 50}, "structure": {"method": "A learned potential's quench, last relaxed in r²SCAN+rVV10 by our DFT code.", "cubic_cell_side_angstrom": 14.782, "positions_angstrom": {"Si": [[7.2, 2.13, 0.38], [12.29, 14.02, 14.05], [9.29, 10.65, 6.96], [10.34, 2.14, 6.02], [6.29, 0.64, 2.01], [2.49, 14.51, 11.84], [7.54, 9.86, 0.43], [5.04, 9.36, 12.44], [8.86, 3.18, 1.69], [3.51, 10.95, 7.37], [1.93, 11.57, 4.72], [13.12, 4.18, 3.48], [2.4, 11.51, 14.06], [5.62, 10.62, 10.52], [10.47, 4.46, 0.58], [5.52, 4.16, 2.56], [1.08, 12.94, 12.78], [1.15, 10.87, 1.11], [10.79, 0.89, 0.05], [11.91, 3.52, 8.52], [7.51, 11.53, 5.7], [10.39, 4.32, 6.95], [0.17, 11.76, 11.04], [3.53, 5.84, 12.36], [2.74, 9.58, 12.74], [6.14, 11.02, 13.7], [6.27, 6.97, 10.0], [3.56, 11.49, 9.64], [5.03, 9.19, 7.07], [1.95, 4.7, 4.32], [10.04, 1.23, 2.28], [14.69, 12.7, 1.85], [8.23, 0.09, 3.3], [14.52, 9.04, 0.74], [8.58, 8.77, 8.1], [5.57, 7.06, 12.25], [0.0, 7.41, 11.72], [1.87, 7.42, 13.11], [8.33, 5.89, 9.85], [14.53, 14.65, 13.62], [6.73, 6.18, 14.15], [4.87, 5.64, 8.68], [8.55, 12.61, 3.86], [6.43, 9.08, 8.95], [5.83, 4.08, 0.18], [1.85, 10.21, 10.67], [13.51, 5.14, 5.6], [12.84, 10.99, 11.59], [4.5, 12.58, 14.43], [8.28, 5.07, 7.69]], "Te": [[3.51, 3.9, 14.03], [14.27, 3.71, 7.56], [0.89, 8.15, 9.51], [2.64, 3.32, 6.17], [4.58, 0.03, 13.23], [8.36, 3.91, 11.39], [11.16, 12.81, 12.15], [11.96, 1.76, 3.95], [1.26, 10.08, 6.59], [11.36, 6.41, 5.95], [7.88, 4.74, 3.4], [10.95, 12.95, 4.67], [3.06, 4.64, 10.15], [9.34, 12.47, 8.69], [11.77, 5.96, 2.14], [12.2, 2.93, 14.4], [2.83, 10.14, 2.82], [12.23, 10.7, 9.12], [7.4, 11.97, 11.71], [0.47, 6.75, 4.81], [5.12, 13.13, 2.06], [7.95, 7.12, 6.25], [11.68, 4.28, 10.94], [12.47, 12.07, 0.86], [14.7, 13.01, 4.33], [3.87, 5.95, 3.14], [3.71, 12.98, 5.85], [10.1, 7.74, 9.84], [6.2, 7.84, 1.22], [13.01, 9.23, 2.61], [0.75, 0.17, 1.13], [6.65, 12.87, 7.67], [8.6, 0.76, 13.52], [11.16, 1.09, 8.16], [0.73, 1.57, 11.99], [4.62, 1.94, 3.39], [3.65, 7.09, 6.98], [8.05, 1.2, 5.56], [9.29, 6.1, 13.52], [1.01, 6.88, 0.63], [6.02, 9.74, 4.77], [13.03, 8.83, 13.08], [14.3, 4.97, 11.69], [0.55, 3.43, 2.58], [6.14, 3.73, 7.52], [9.56, 9.0, 14.01], [11.38, 10.39, 5.6], [2.93, 13.96, 9.42], [9.12, 10.86, 2.11], [14.12, 12.82, 8.93]]}}, "density": {"method": "The volume that VASP's r²SCAN+rVV10 gave after the learned potential's quench.", "known_error": "It was about 4% under the measured density in 32 chalcogenide glasses and films.", "g_per_cm3": 4.0}, "thermal_conductivity": {"method": "Calculated by the harmonic theory of Allen and Feldman, in r²SCAN+rVV10 without spin, by our plane-wave PAW DFT code. That relaxed the cell's atoms again at its volume, to 0.003 eV/Å, and found its force constants by perturbation theory, at 300 eV and Γ. They were interpolated to 4×4×4 wavevectors, with the long-ranged forces of the Born charges. A mode's diffusivity sums its couplings to the others by the heat flux, and we gave that sum's delta function a Gaussian's standard deviation of 0.49 meV, which is four spacings of the lower half of the modes. The modes have Bose–Einstein statistics, and the structure is frozen at every temperature. Anharmonicity, the long free paths of sound waves, any electrons' heat and a film's interfaces are left out.", "known_error": "It usually reads low, and it failed its check on changes. For about 35 chalcogenide glasses and films at room temperature, it gave a median of about 0.75 of the measured value, and 0.6 to 1.15 for eight in ten. Most bulk selenides read about 0.7, as did Ge₂Sb₂Te₅, the best-measured film, while one laboratory's films and two Te-rich glasses mostly read high. It followed the changes among bulk Ge–Ga–Se glasses, but among like tellurides it did worse than assuming none. Other temperatures are unchecked, and many such glasses soften or crystallise below 600 K.", "at_300_k_w_per_m_k": 0.136, "along_x_y_and_z_at_300_k_w_per_m_k": [0.143, 0.114, 0.151], "by_temperature_w_per_m_k": {"100 K": 0.115, "150 K": 0.125, "200 K": 0.131, "250 K": 0.134, "300 K": 0.136, "400 K": 0.138, "500 K": 0.139, "600 K": 0.14}}, "dielectric_response": {"method": "Perturbation theory in r²SCAN+rVV10 by our DFT code, on one shifted k-point, with the ions' part from the harmonic modes at Γ. One soft mode can dominate that part in a cell.", "known_error": "These weren't checked against measurements, and defect levels in a quenched cell's gap can inflate them. In 99 chalcogenide cells the electronic constant was a median 6% above that of a method in VASP, and the static one 9%.", "electronic_dielectric_constant": 9.65, "static_dielectric_constant": 15.7, "mean_born_charges_e": {"Si": 0.91, "Te": -0.91}}, "run_times": ["r²SCAN+rVV10 relaxation, perturbation theory with a field and Allen–Feldman sums in our DFT code (100 atoms): 1,089 s on 16 vCPUs (AMD EPYC)."]}